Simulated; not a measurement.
{"formula": "Nd3Pt4", "space_group": "R-3", "property": "relaxed structure and formation energy", "method": {"name": "r²SCAN", "program": "our DFT code", "known_error": "On compounds of trivalent lanthanides with 4f in the core in our tests, it missed measured volumes by 1.5% and five formation enthalpies by 0.1 eV per atom on average. Its competing phases and elements may have used one too. Put on one zero, their energies agreed within 0.13 meV per atom in nine of ten, but about one magnetic run in fifty ended in another state."}, "notes": ["A learned potential took the relaxation's first steps, and DFT finished it. No distortion of lower symmetry was looked for, except any that an order of spins or orbitals brings, so the crystal may be unstable against one.", "The values with spin–orbit coupling rest on a further run, with no atom moved. All the others leave it out. In our tests on six compounds, our DFT code and VASP differed by 0.01 eV per atom on average in the coupling's effect on the formation energy. The coupling's change in the states at the Fermi level is from a coarse mesh of k-points, which in our tests left it up to 0.06 per eV per atom off.", "The hull is built from a list of measured and predicted phases of these elements, in the same method. Most of those were relaxed by a learned potential and then loosely by DFT, which in a few left the potential's cell as it was.", "The states at the Fermi level are averaged over about 0.1 eV.", "A label such as Pt1 counts that element's sites, in the structure's order.", "The formation energy is relative to double hcp Nd and fcc Pt.", "Our list of phases has no other structure of this formula, so none was compared.", "Nd is calculated as trivalent, with its 4f electrons held in the core, so their moment and levels are left out. Its PAW file is pslibrary's, regenerated with an added f projector that was set by agreement with VASP.", "Holding 4f in the core leaves false steps in formation energy from one lanthanide to the next. The energy above the hull mostly cancels these steps. A frozen 4f shell overstates the lanthanides' contraction. In our r²SCAN tests against measured cells, insulators' volumes were typically 2% too large with Pr or Nd and 1 to 2% too small with Dy to Tm, against 0.5% too large with Y, La or Lu.", "Its values with spin–orbit coupling are our DFT code's without it, plus the changes that VASP finds in r²SCAN, since our DFT code can't add it with our PAW files that hold 4f electrons in the core."], "values": {"formation_energy_eV_per_atom": -1.192, "energy_above_hull_meV_per_atom": 11, "band_gap_eV": 0.0, "states_at_fermi_level_per_eV_per_atom": 0.43, "unenhanced_sommerfeld_coefficient_mJ_per_K2_per_mol_of_atoms": 1.01, "density_g_per_cm3": 12.9, "volume_Å3_per_atom": 22.31, "magnetic_order_without_4f_moments": "none", "formation_energy_with_spin_orbit_eV_per_atom": -1.166, "band_gap_with_spin_orbit_eV": 0.0, "states_at_fermi_level_with_spin_orbit_per_eV_per_atom": 0.45, "dimensions_of_bonding": 3, "is_polar": false, "nearest_neighbours_Å": {"Pt–Pt": 2.9, "Nd–Pt": 2.91}, "neighbours": {"Nd": "9 Pt at 2.91 to 3.35 Å and 3 Nd (1 at 3.55 and 2 at 3.81 Å)", "Pt1": "2 Pt at 2.90 Å and 6 Nd at 2.96 Å", "Pt2": "2 Pt at 2.90 Å and 6 Nd at 3.01 Å", "Pt3": "3 Pt (1 at 2.90 and 2 at 3.00 Å) and 7 Nd at 2.91 to 3.35 Å"}, "lowest_mixture_of_other_formulas": [{"formula": "NdPt", "space_group": "Pnma", "share_of_atoms": 0.571, "formation_energy_eV_per_atom": -1.251, "structure_is_from": "the Materials Project"}, {"formula": "NdPt2", "space_group": "Fd-3m", "share_of_atoms": 0.429, "formation_energy_eV_per_atom": -1.138, "structure_is_from": "the Materials Project"}], "energy_above_that_mixture_meV_per_atom": 11}, "structure": {"cell": {"a": 13.659, "c": 5.799}, "sites": [["Nd", "18f", 0.0434, 0.209, 0.2399], ["Pt", "3a", 0, 0, 0], ["Pt", "3b", 0, 0, 0.5], ["Pt", "18f", 0.0552, 0.4454, 0.388]], "relaxed_in": "r²SCAN", "before_relaxation": {"source": "a calculated one from the Materials Project", "space_group": "R-3", "cell": {"a": 13.665, "c": 5.802}, "sites": [["Nd", "18f", 0.0428, 0.2089, 0.2399], ["Pt", "3a", 0, 0, 0], ["Pt", "3b", 0, 0, 0.5], ["Pt", "18f", 0.056, 0.4457, 0.3885]]}}, "notes_on_the_results": {"notes": ["The relaxed crystal is itself among the listed phases, one from the Materials Project, and the Materials Project or the COD lists a sample in its space group.", "No lower state came from starting with parallel spins."]}, "run_times": {"relaxation_and_ground_state": ["The learned potential PET-OMat, first guess at the structure, which DFT may not use (14 atoms): 10 s on 4 vCPUs (AMD EPYC).", "Our DFT code, r²SCAN single point, 2 runs (14 atoms): 12 s (112 k-points, light settings) and 20 s (32 k-points, spin-polarised) on 4 vCPUs (AMD EPYC).", "Our DFT code, r²SCAN single point, 3 runs (14 atoms): from 12 s (320 k-points) to 13 s (112 k-points, spin-polarised, light settings) on 16 vCPUs (AMD EPYC), summing to 38 s.", "Our DFT code, r²SCAN relaxation (14 atoms, 135 k-points, 4 steps): 17 s on 16 vCPUs (AMD EPYC).", "Our DFT code, r²SCAN single point with band energies (14 atoms, 175 k-points, bands at 154 k-points): 16 s on 16 vCPUs (AMD EPYC)."]}}